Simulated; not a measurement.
{"formula": "Zr5NiPb3", "space_group": "P6_3/mcm", "property": "plasma frequency and Fermi velocity", "method": {"name": "r²SCAN", "program": "The DFT code and BoltzTraP2 26.3.1", "known_error": "In our tests on 28 metals, its plasma frequencies missed the measured ones by 13% in the median and were mostly too high, most of all in the magnets Fe and FeSn, at 1.7 and 2.6 times the measured."}, "notes": ["BoltzTraP2 interpolated the bands from 324 irreducible k-points. The sums over the Fermi surface are at 300 K, without spin–orbit coupling. The plasma frequency is Drude's, unscreened. All electrons are taken to have one mean free path λ, which isn't calculated. Correlations that make electrons heavier are left out."], "values": {"plasma_frequency_eV": 2.85, "rms_fermi_velocity_1e5_m_per_s": 2.88, "resistivity_times_mean_free_path_1e-16_ohm_m2": 18.7, "lowest_plasma_frequency_eV": 1.73, "highest_plasma_frequency_eV": 4.29, "resistivity_times_mean_free_path_along_best_axis_1e-16_ohm_m2": 8.63, "resistivity_times_mean_free_path_along_worst_axis_1e-16_ohm_m2": 45.0}, "structure": {"cell": {"a": 8.744, "c": 5.922}, "sites": [["Zr", "4d", "1/3", "2/3", 0], ["Zr", "6g", 0.2461, 0, 0.25], ["Ni", "2b", 0, 0, 0], ["Pb", "6g", 0.6073, 0, 0.25]], "relaxed_in": "r²SCAN", "starting_structure": "a calculated one from the Open Quantum Materials Database"}, "ground_state": {"method": "r²SCAN", "program": "dft", "energy_above_hull_meV_per_atom": 0, "magnetic_order": "none"}, "notes_on_the_results": {"notes": ["The plasma frequency is 1.73 eV in the ab plane and 4.29 along c, with a root mean square of 2.85. On their own k-mesh, these sums have 0.81 states per eV and atom at the Fermi level.", "The resistivity times λ is 45.0 × 10⁻¹⁶ Ω m² in the ab plane and 8.63 along c, with a harmonic mean of 18.7."]}, "run_times": {"this_property": ["r²SCAN single point with band energies, 7 runs (18 atoms, 175 k-points): from 12 s (bands at 30 k-points) to 54 s (bands at 320 k-points) on 16 vCPUs (AMD EPYC), summing to 3.8 min.", "BoltzTraP2, band interpolation and Boltzmann transport, 4 runs (18 atoms): from 4 s (13 bands, 30 irreducible k-points) to 5 s (13 bands, 324 irreducible k-points) on 4 vCPUs (Intel Xeon), summing to 18 s.", "Together these used 62 vCPU-minutes."]}}